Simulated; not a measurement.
{"formula": "CuMnP2O7", "space_group": "C2", "property": "a calculation that gave no result", "of": {"calculation": "a switching path"}, "method": {"name": "a switching path, for the crystal as relaxed in r²SCAN+U (U = 1.7 eV on Mn)", "program": "The DFT code for the ground state"}, "notes": ["The remaining notes are on the crystal's structure and ground state.", "r²SCAN binds monovalent Cu in oxides too weakly against divalent Cu and the metal, by about 0.1 eV for each Cu atom in our test against measurement. So it makes Cu₂O unstable against CuO and Cu, though the real one is stable.", "r²SCAN+U can choose the wrong magnetic order, or give one to a crystal that really has none."], "caution": "The crystal's structure or ground state is in some doubt; see the notes after the results.", "structure": {"cell": {"a": 6.745, "b": 8.393, "c": 4.53, "beta": 106.49}, "sites": [["Cu", "2a", 0, 0, 0], ["Mn", "2a", 0, 0.3825, 0], ["P", "4c", 0.209, 0.6932, 0.4079], ["O", "2b", 0, 0.6932, 0.5], ["O", "4c", 0.1217, 0.1874, 0.2835], ["O", "4c", 0.2147, 0.8474, 0.2308], ["O", "4c", 0.2144, 0.5466, 0.2183]], "relaxed_in": "r²SCAN+U (U = 1.7 eV on Mn)", "starting_structure": "a calculated one from the Open Quantum Materials Database"}, "ground_state": {"method": "r²SCAN+U", "program": "dft", "energy_above_hull_meV_per_atom": 30, "magnetic_order": "antiferromagnetic"}, "notes_on_the_results": {"notes": ["The polarisation would be the change from a reference, a non-polar structure halfway to the reversed crystal, and each one that DFT was given couldn't be relaxed, or changed too far as it relaxed. The search found only far references, which take a large shear, or a shift of over 1.2 Å for some atom or 0.56 Å as a root mean square. A real crystal may well not switch by so long a route.", "The remaining notes are on the crystal's structure and ground state.", "The crystal lies 30 meV per atom above another structure of this formula, one built by analogy with a form of ZnMnP₂O₇, in space group P2_1/c.", "The crystal has moments on Cu, which has no U, and in our tests on such compounds the gap in r²SCAN+U was typically a third of HSE06's."]}, "run_times": {"this_calculation": ["r²SCAN+U relaxation, 2 runs (22 atoms, spin-polarised): 28 s (180 k-points, 4 steps) and 36 s (90 k-points, 17 steps) on 16 vCPUs (AMD EPYC).", "r²SCAN+U single point (22 atoms, 448 k-points, spin-polarised): 97 s on 16 vCPUs (Intel Xeon).", "Together these used 43 vCPU-minutes."]}}